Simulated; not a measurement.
{"formula": "Ag2SnTe2S", "space_group": "Cmc2_1", "property": "point defect", "of": {"defect": "Sb on Sn's site"}, "method": {"name": "HSE06 supercell at one k-point, with the atoms held where r²SCAN+rVV10 left them after a search in PBEsol, and corrected for its size", "program": "VASP 6.6.1, with our DFT code for the band gap and the permittivities, and pydefect 0.10.1 for the correction"}, "notes": ["Only the nearest neighbours are listed, so longer bonds may be left out.", "The remaining notes are on the crystal's structure and ground state.", "r²SCAN+rVV10 puts Cu's and Ag's filled d levels too high, so such a compound's gap is typically 0.6 to 1.1 eV too narrow, and can close."], "caution": "Some of these results are doubtful; see the notes after them.", "structure": {"cell": {"a": 13.343, "b": 7.507, "c": 7.085}, "sites": [["Ag", "8b", 0.1448, 0.1743, 0], ["Sn", "4a", 0, 0.3425, 0.4975], ["Te", "8b", 0.1694, 0.1762, 0.6142], ["S", "4a", 0, 0.3503, 0.1368]], "relaxed_in": "r²SCAN+rVV10", "starting_structure": "a calculated one from the Alexandria database"}, "values": {"host_band_gap_eV": 0.59, "stable_charges": [0, -1], "further_charges_may_be_stable": true, "transition_levels": [{"charges": "0/-1", "above_valence_band_eV": null, "below_conduction_band_eV": null}]}, "ground_state": {"method": "r²SCAN+rVV10", "program": "our DFT code", "energy_above_hull_meV_per_atom": 72, "magnetic_order": "none"}, "notes_on_the_results": {"notes": ["Charges from +1 to −1 were calculated, in a supercell of 48 atoms whose images lie 10.3 Å apart. There, at one mean-value k-point, away from Γ, VASP relaxed ten defect structures with PBEsol, and then, with r²SCAN+rVV10, the best at each charge that the defect held. A relaxation stops, often at its first step in the second functional, once it is predicted to gain under 4 meV more in the first or 8 meV in the second, and that gain is counted. One that runs out of steps may have up to 50 meV left. The size correction (after Kumagai and Oba) uses a static permittivity of 12.3 to 13.9 by axis, from our DFT code's perturbation theory with r²SCAN. That functional gives this crystal a direct gap of only 0.28 eV, so the permittivity is a rough one, from a coarse k-mesh that avoids the points of high symmetry.", "VASP then ran HSE06 on two of the defect's structures and on the perfect cell, with the atoms held. Those are the states that were stable in r²SCAN or might become so, and the hybrid hasn't tested any other charge. The valence-band top is the perfect cell's highest level, moved by r²SCAN's step from its k-point to the true top, and the gap of 0.6 eV is HSE06's by our DFT code. These values leave out spin–orbit coupling, which narrows the ground state's gap by 0.04 eV.", "A carrier is widely spread in the hybrid. In so small a cell its exchange with itself and the size correction then make its level too deep, so that isn't settled. In our tests such acceptors came out 0.15 to 0.35 eV deeper than measured.", "As the Fermi level rises through the gap, the defect's charge goes from 0 to −1. (0/−1) isn't settled, and came out 0.11 eV above the valence-band top and 0.49 eV below the conduction-band bottom. No positive state was found to be stable in the gap.", "Counting from the valence-band top, the study from r²SCAN+rVV10's energies, in the same gap, has (0/−1) shallow, about 0.066 eV from the valence-band top by a hydrogen-like model. Not all of that study's levels are settled.", "At a charge of 0, with one unpaired electron and 39% of the atoms' spin on one S, four Te and one Sb, it has 2 S at 2.58 to 2.88 Å and 2 Te at 2.81 Å, where Sn had 2 S at 2.51 to 2.56 Å and 2 Te at 2.71 Å, and lies 0.4 Å off the site. At a charge of −1, it has 2 S at 2.60 to 2.94 Å and 2 Te at 2.83 Å, where Sn had 2 S at 2.51 to 2.56 Å and 2 Te at 2.71 Å, and lies 0.5 Å off the site.", "At a charge of 0 a carrier has a wide orbital, which in so small a cell gains up to 0.09 eV too much by exchange with itself, so it may be bound that much less.", "The study in r²SCAN has this doubt. By a count of its electrons it could be a donor, but no run at a positive charge gave a state that is counted. r²SCAN's valence band lies above HSE06's, and may cover a donor level. So any level near that band may be wrong, and a positive charge may be stable."], "on_the_method": {"known_error": "Twenty donors' levels were 0.13 eV from measured ones on average, but the eight deeper than 0.1 eV were 0.3 off and the worst 1.2."}}, "run_times": {"this_property": ["Our DFT code, r²SCAN single point, 2 runs (12 atoms): 15 s (36 k-points) and 29 s (120 k-points) on 4 vCPUs (AMD EPYC).", "Our DFT code, r²SCAN single point with band energies (12 atoms, 72 k-points, bands at 85 k-points): 23 s on 16 vCPUs (AMD EPYC).", "Our DFT code, r²SCAN single point with band energies, 2 runs (12 atoms, 72 k-points): 23 s (bands at 4 k-points) and 27 s (bands at 12 k-points) on 4 vCPUs (AMD EPYC).", "Our DFT code, HSE06 single point with band energies, 2 runs (12 atoms, 48 k-points): 3.9 min (bands at 3 k-points) and 4.5 min (bands at 4 k-points) on 16 vCPUs (AMD EPYC).", "Our DFT code, HSE06 single point (12 atoms, 48 k-points): 3.8 min on 16 vCPUs (AMD EPYC).", "Our DFT code, r²SCAN single point with band energies (12 atoms, 64 k-points, bands at 4 k-points): 20 s on 4 vCPUs (AMD EPYC).", "Our DFT code, r²SCAN DFPT permittivity and Born charges with their ground state (12 atoms, 3×3×3 k-mesh): 4.3 min on 16 vCPUs (AMD EPYC).", "Our DFT code, r²SCAN DFPT Γ-point phonons with their ground state (12 atoms, 3×3×3 k-mesh): 34 min on 16 vCPUs (AMD EPYC).", "pydefect, finite-size charge corrections, 10 runs: 3 s each on 4 vCPUs (AMD EPYC), summing to 30 s.", "Its runs, timed or not, include those on the perfect crystal, and the semilocal search for the defect's structures."]}}